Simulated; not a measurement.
{"formula": "CaTi2O4", "space_group": "Cmcm", "property": "magnetic ground state among collinear orders", "method": {"name": "r²SCAN+U (U = 1.4 eV on Ti)", "program": "dft", "known_error": "On oxides and halides with a U in our tests, it told rightly whether a magnet has a net moment or is an antiferromagnet in 158 of 184, missed measured ordered moments by 0.3 μB on average, and gave an order to 10 of 11 that really have none."}, "notes": ["The moments are spins alone, and a site's is that within a sphere whose radius is about 0.4 of its atom's shortest bond.", "A U can give moments to a compound with one d electron that really has none, as it does the metal SrVO₃, and VO₂, whose ions really pair."], "caution": "Some of these results are doubtful; see the notes after them.", "structure": {"cell": {"a": 3.094, "b": 10.024, "c": 9.987}, "sites": [["Ca", "4c", 0, 0.1142, 0.25], ["Ti", "8f", 0, 0.368, 0.0678], ["O", "4a", 0, 0, 0], ["O", "4c", 0, 0.4408, 0.25], ["O", "8f", 0, 0.2722, 0.6072]], "relaxed_in": "r²SCAN+U (U = 1.4 eV on Ti)", "starting_structure": "a measured one from the Crystallography Open Database"}, "values": {"magnetic_order": "antiferromagnetic", "kind_of_order_is_decided_in_this_method": true, "net_moment_μB_per_formula_unit": 0.0, "site_moments_μB": {"Ti": [0.64, -0.64]}, "list_of_orders": [{"order": "the ground state's order (spins opposed in all of the Ti–Ti pairs at 3.04 Å, all at 3.11 Å, half at 3.14 Å, all at 3.59 Å and none at 4.35 Å)", "energy_meV_per_magnetic_atom": -96}, {"order": "spins opposed in all of the Ti–Ti pairs at 3.04 Å, all at 3.11 Å, half at 3.14 Å, none at 3.59 Å and none at 4.35 Å", "energy_meV_per_magnetic_atom": -94}, {"order": "spins opposed in all of the Ti–Ti pairs at 3.04 Å, none at 3.11 Å, all at 3.14 Å, all at 3.59 Å and all at 4.35 Å", "energy_meV_per_magnetic_atom": -61}, {"order": "spins opposed in all of the Ti–Ti pairs at 3.04 Å, none at 3.11 Å, all at 3.14 Å, none at 3.59 Å and all at 4.35 Å", "energy_meV_per_magnetic_atom": -60}, {"order": "parallel spins", "energy_meV_per_magnetic_atom": 0}]}, "ground_state": {"method": "r²SCAN+U", "program": "dft", "energy_above_hull_meV_per_atom": 0}, "notes_on_the_results": {"notes": ["By their coarse meshes of k-points, the list's energies can be several meV off.", "Only estimates put some other structures of this formula higher, so one may still be lower. They rest on stored DFT results in the DFT code's r²SCAN+U+rVV10, shifted by a fit to the scale of the DFT code's r²SCAN+U. Only the shift depends on structures that a learned potential relaxed.", "The lowest calculated mixture of competing phases rests on the fitted energy of Ti, with which that metal's compounds are usually off by 0.1 eV for each of its atoms, and seldom by over 0.3. Alloys and other metal-rich compounds of Ti are left out in r²SCAN+U, and one of them might lower the mixture.", "Spins are opposed in all of the Ti–Ti pairs at 2.97 Å and in all at 3.09 Å. The pairs that O bridges at over 140° are Ti–O–Ti at 4.29 Å (180°), all parallel.", "This is the lowest state found from 14 collinear starts. The list's distances and energies, per Ti, are from rougher runs with fewer k-points, on the structure relaxed from parallel spins. With the two compared states relaxed and with the full k-points, this state lies 112 meV per Ti below parallel spins. The list leaves out further states, from −60 up.", "The electrons with a U may settle in several states, and this is the lowest that a search found in this cell. A run that starts from free atoms' orbitals, with high parallel spins, ends instead in a metal. Before DFT's relaxation, which may have begun from a structure that a learned potential had relaxed, that lies 11 meV per atom above the lowest state that a search of the orbitals finds."]}}